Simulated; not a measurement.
{"formula": "MgThUO6", "space_group": "P-31c", "property": "electric field gradients and quadrupole couplings", "method": {"name": "r²SCAN", "program": "dft", "known_error": "In our tests on 74 crystals, 83 quadrupole couplings of various elements lay typically 10% from the measured ones, and within 25% four times in five, though small ones can be far off."}, "notes": ["The gradients are for atoms at rest. Vzz is the tensor's principal value of largest size. A coupling is the size of eQVzz/h, for the isotope's tabulated quadrupole moment Q (Stone, IAEA, INDC(NDS)-0833, 2021). The gradients are calculated with harder PAW data than usual, which can change the gradients at elements other than U by about a tenth.", "Spin–orbit coupling is left out, which can move the gradients at and beside Th and U. In our tests it moved some heavy elements' by next to nothing, and Bi's in Bi₂Se₃ by over half.", "The remaining notes are on the crystal's structure and ground state.", "Where empty 5f levels set the gap, that in r²SCAN can be far narrower than a hybrid functional's, and we haven't tested it against measurement.", "With spin–orbit coupling a gap in r²SCAN is usually too narrow, so it needn't be nearer the real one than the gap without."], "caution": "Some of these results are doubtful; see the notes after them.", "structure": {"cell": {"a": 5.415, "c": 10.052}, "sites": [["Mg", "2c", "1/3", "2/3", 0.25], ["Th", "2b", 0, 0, 0], ["U", "2d", "2/3", "1/3", 0.25], ["O", "12i", 0.0029, 0.351, 0.6379]], "relaxed_in": "r²SCAN", "starting_structure": "a calculated one from the Alexandria database"}, "values": {"sites": {"Mg": {"Vzz_1e21_V_per_m2": 0.32, "asymmetry": 0.0, "isotope": "25Mg", "quadrupole_coupling_size_MHz": 1.55, "highest_NQR_line_MHz": 0.464}, "Th": {"Vzz_1e21_V_per_m2": -9.72, "asymmetry": 0.0, "isotope": "229Th", "quadrupole_coupling_size_MHz": 731, "highest_NQR_line_MHz": 219}, "U": {"Vzz_1e21_V_per_m2": 23.7, "asymmetry": 0.0, "Vzz_axis": "along c"}, "O": {"Vzz_1e21_V_per_m2": -1.34, "asymmetry": 0.81, "isotope": "17O", "quadrupole_coupling_size_MHz": 0.827, "highest_NQR_line_MHz": 0.226}}}, "ground_state": {"method": "r²SCAN", "program": "dft", "energy_above_hull_meV_per_atom": 77, "magnetic_order": "none"}, "notes_on_the_results": {"notes": ["Where the asymmetry is near 1, Vzz's sign and axis say little."]}, "run_times": {"this_property": ["r²SCAN single point with electric field gradients (18 atoms, 196 k-points, 800 eV cutoff): 62 s on 4 vCPUs (Intel Xeon)."]}}